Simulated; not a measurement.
{"formula": "LiCm2IrO6", "space_group": "P2_1/c", "property": "electric field gradients and quadrupole couplings", "method": {"name": "r²SCAN", "program": "dft", "known_error": "These runs use the DFT code's usual PAW data, as the ground state did."}, "notes": ["The gradients are for atoms at rest. Vzz is the tensor's principal value of largest size. A coupling is the size of eQVzz/h, for the isotope's tabulated quadrupole moment Q (Stone, IAEA, INDC(NDS)-0833, 2021). A site's number counts its element's sites in the structure's order.", "Spin–orbit coupling is left out, which can move the gradients at and beside Cm and Ir. In our tests it moved some heavy elements' by next to nothing, and Bi's in Bi₂Se₃ by over half.", "The gradients are those of the magnetic state, whose order, uneven filling of the orbitals or slight distortion can give a site a gradient or an asymmetry that the structure's symmetry forbids. Where it makes a site's atoms differ, the largest is given. An NQR line leaves out the hyperfine field of that order, which would split it.", "The gradient at Ir depends on how its open d shell is filled, which spin–orbit coupling, left out here, can change. In our tests on four salts of Fe with nearly degenerate d orbitals, the splittings were mostly 1.6 to 3 times too large.", "The remaining notes are on the crystal's structure and ground state.", "Nearly all the compounds of Cm from which the hull is built are copies of like elements' compounds, so a missing competing phase is likelier than usual.", "Without a U, r²SCAN can turn an insulating oxide or halide with moments into a metal.", "The magnetic orders were compared without spin–orbit coupling, which is strong on Ir, and can change which is lowest.", "r²SCAN can give a metal moments that are too large, or that the real one lacks, and can choose the wrong order."], "caution": "Some of these results are doubtful; see the notes after them.", "structure": {"cell": {"a": 5.351, "b": 5.762, "c": 9.275, "beta": 123.91}, "sites": [["Li", "2a", 0, 0, 0], ["Cm", "4e", 0.2278, 0.076, 0.7459], ["Ir", "2d", 0.5, 0, 0.5], ["O", "4e", 0.1451, 0.1852, 0.4508], ["O", "4e", 0.2749, 0.7117, 0.4465], ["O", "4e", 0.3537, 0.0331, 0.2509]], "relaxed_in": "r²SCAN", "starting_structure": "a guess, made by putting other elements into another crystal's structure, with its cell estimated from like compounds, by learned potentials and a fit to DFT's volumes"}, "values": {"sites": {"Li": {"Vzz_1e21_V_per_m2": -0.09, "asymmetry": 0.95, "isotope": "7Li", "quadrupole_coupling_size_MHz": 0.09, "highest_NQR_line_MHz": 0.051}, "Cm": {"Vzz_1e21_V_per_m2": null}, "Ir": {"Vzz_1e21_V_per_m2": 18.5, "asymmetry": 0.44, "Vzz_axis": "towards a neighbouring O", "isotope": "191Ir", "quadrupole_coupling_size_MHz": 365, "highest_NQR_line_MHz": 188}, "O1": {"Vzz_1e21_V_per_m2": 7.58, "asymmetry": 0.24, "isotope": "17O", "quadrupole_coupling_size_MHz": 4.69, "highest_NQR_line_MHz": 1.39}, "O2": {"Vzz_1e21_V_per_m2": 6.24, "asymmetry": 0.5, "isotope": "17O", "quadrupole_coupling_size_MHz": 3.86, "highest_NQR_line_MHz": 1.11}, "O3": {"Vzz_1e21_V_per_m2": 7.79, "asymmetry": 0.18, "isotope": "17O", "quadrupole_coupling_size_MHz": 4.82, "highest_NQR_line_MHz": 1.44}}}, "ground_state": {"method": "r²SCAN", "program": "dft", "energy_above_hull_meV_per_atom": 0, "magnetic_order": "ferrimagnetic"}, "notes_on_the_results": {"notes": ["In 10²¹ V/m², Vzz comes out as −28.0 (asymmetry 0.32) at Cm. That isn't given as a value, since the f shell may be partly filled, and this calculation can't be relied on for which of its orbitals are filled.", "By Löwdin's projections in the DFT code, Ir's d orbitals hold 6.84 electrons, and dxy + dx²−y² − (dxz + dyz)/2 − dz² is +0.36, with z along the axis of Vzz. These counts move charge from anions to cations, so they compare only between sites with like neighbours, and to about 0.03 electron. A positive imbalance makes Vzz more positive, but uneven p orbitals, which aren't counted, often outweigh it.", "The gradient at Ir is less sure than the known error says.", "At Li, O1, O2 and O3, a coarser mesh of k-points may change the gradient by up to a quarter, or by 0.04 × 10²¹ V/m² where it is small.", "Where the asymmetry is near 1, Vzz's sign and axis say little.", "The remaining notes are on the crystal's structure and ground state.", "We don't give the band gap with spin–orbit coupling, which is in doubt."]}, "run_times": {"this_property": ["r²SCAN single point with electric field gradients (20 atoms, 768 k-points, spin-polarised): 2.1 min on 16 vCPUs (Intel Xeon).", "r²SCAN single point with electric field gradients on a coarser k-mesh as a check (20 atoms, 378 k-points, spin-polarised): 5.8 min on 16 vCPUs (Intel Xeon).", "r²SCAN single point (20 atoms, 420 k-points, spin-polarised): 3.0 min on 16 vCPUs (Intel Xeon).", "Together these used 2.9 vCPU-hours."]}}